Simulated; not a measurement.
{"formula": "BaMgAgSb2", "space_group": "I-4m2", "property": "electric field gradients and quadrupole couplings", "method": {"name": "r²SCAN+rVV10", "program": "dft", "known_error": "In our tests on 74 crystals, 83 quadrupole couplings of various elements lay typically 10% from the measured ones, and within 25% four times in five, though small ones can be far off."}, "notes": ["The gradients are for atoms at rest. Vzz is the tensor's principal value of largest size. A coupling is the size of eQVzz/h, for the isotope's tabulated quadrupole moment Q (Stone, IAEA, INDC(NDS)-0833, 2021).", "Spin–orbit coupling is left out, which can move the gradients at and beside Sb. In our tests it moved some heavy elements' by next to nothing, and Bi's in Bi₂Se₃ by over half."], "caution": "Some of these results are doubtful; see the notes after them.", "structure": {"cell": {"a": 4.61, "c": 13.35}, "sites": [["Ba", "2a", 0, 0, 0], ["Mg", "2c", 0, 0.5, 0.25], ["Ag", "2d", 0, 0.5, 0.75], ["Sb", "4e", 0, 0, 0.3762]], "relaxed_in": "r²SCAN+rVV10", "starting_structure": "a calculated one from the Alexandria database"}, "values": {"sites": {"Ba": {"Vzz_1e21_V_per_m2": 3.27, "asymmetry": 0.0, "isotope": "137Ba", "quadrupole_coupling_size_MHz": 18.7, "highest_NQR_line_MHz": 9.34}, "Mg": {"Vzz_1e21_V_per_m2": 0.15, "asymmetry": 0.0, "isotope": "25Mg", "quadrupole_coupling_size_MHz": 0.736, "highest_NQR_line_MHz": 0.221}, "Ag": {"Vzz_1e21_V_per_m2": -0.09, "asymmetry": 0.0}, "Sb": {"Vzz_1e21_V_per_m2": 21.6, "asymmetry": 0.53, "Vzz_axis": "along c", "isotope": "121Sb", "quadrupole_coupling_size_MHz": 283, "highest_NQR_line_MHz": 80.9}}}, "ground_state": {"method": "r²SCAN+rVV10", "program": "dft", "energy_above_hull_meV_per_atom": 73, "magnetic_order": "none"}, "notes_on_the_results": {"notes": ["By Löwdin's projections, Sb's p orbital along the axis of Vzz holds 1.24 electrons, and the two across it 1.45 each on average. These counts move charge from anions to cations, so they compare only between sites with like neighbours, and to about 0.03 electron. In our tests such counts followed large changes of a gradient, but not always those of about 10%.", "At Ba, Mg and Ag, a coarser mesh of k-points may change the gradient by up to a quarter, or by 0.04 × 10²¹ V/m² where it is small."]}, "run_times": {"this_property": ["r²SCAN+rVV10 single point with electric field gradients (5 atoms, 3,087 k-points): 14 s on 16 vCPUs (AMD EPYC).", "r²SCAN+rVV10 single point with electric field gradients (5 atoms, 1,600 k-points): 31 s on 4 vCPUs (AMD EPYC).", "r²SCAN+rVV10 single point (5 atoms, 800 k-points): 28 s on 4 vCPUs (AMD EPYC).", "Together these used 7.7 vCPU-minutes."]}}